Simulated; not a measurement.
{"formula": "ThRu2Ge2", "space_group": "I4/mmm", "property": "relaxed structure and formation energy", "method": {"name": "r²SCAN", "program": "our DFT code", "known_error": "On alloys and other crystals with few anions or none in our tests, it missed measured formation enthalpies by 0.05 eV per atom and volumes by 1.5% on average."}, "notes": ["A learned potential took the relaxation's first steps, and DFT finished it. No distortion of lower symmetry was looked for, except any that an order of spins or orbitals brings, so the crystal may be unstable against one.", "The values with spin–orbit coupling rest on a further run, with no atom moved. All the others leave it out. In our tests on ThN and ThTe, the coupling raised the formation energy by 0.01 eV per atom in our DFT code, but by 0.06 and 0.03 in VASP.", "The hull is built from a list of measured and predicted phases of these elements, in the same method. Most of those were relaxed by a learned potential and then loosely by DFT, which in a few left the potential's cell as it was.", "In our tests the cohesive energies of 22 transition metals missed by 0.4 eV per atom on average, and a compound carries its elements' errors in proportion.", "In our tests the cohesive energies of Th to Cm missed by up to 1 eV per atom.", "The states at the Fermi level are averaged over about 0.1 eV.", "The formation energy is relative to fcc Th, hcp Ru and diamond Ge.", "Our list of phases has no other structure of this formula, so none was compared.", "Thorium has no stable isotope, so this crystal is radioactive."], "structure": {"cell": {"a": 4.283, "c": 9.931}, "sites": [["Th", "2a", 0, 0, 0], ["Ru", "4d", 0, 0.5, 0.25], ["Ge", "4e", 0, 0, 0.3685]], "relaxed_in": "r²SCAN", "before_relaxation": {"source": "a calculated one from the Materials Project", "space_group": "I4/mmm", "cell": {"a": 4.29, "c": 9.919}, "sites": [["Th", "2a", 0, 0, 0], ["Ru", "4d", 0, 0.5, 0.25], ["Ge", "4e", 0, 0, 0.3685]]}}, "values": {"formation_energy_eV_per_atom": -0.741, "energy_above_hull_meV_per_atom": 0, "cohesive_energy_eV_per_atom": 6.0, "band_gap_eV": 0.0, "states_at_fermi_level_per_eV_per_atom": 0.45, "unenhanced_sommerfeld_coefficient_mJ_per_K2_per_mol_of_atoms": 1.07, "density_g_per_cm3": 10.56, "volume_Å3_per_atom": 18.22, "magnetic_order": "none", "formation_energy_with_spin_orbit_eV_per_atom": -0.745, "band_gap_with_spin_orbit_eV": 0.0, "states_at_fermi_level_with_spin_orbit_per_eV_per_atom": 0.46, "dimensions_of_bonding": 3, "is_polar": false, "nearest_neighbours_Å": {"Ru–Ge": 2.44, "Th–Ru": 3.28}, "neighbours": {"Th": "8 Ru at 3.28 Å and 8 Ge at 3.30 Å [2 more Ge at 3.66 Å]", "Ru": "4 Ge at 2.44 Å, 4 Ru at 3.03 Å and 4 Th at 3.28 Å", "Ge": "4 Ru at 2.44 Å, 1 Ge at 2.61 Å and 4 Th at 3.30 Å [1 more Th at 3.66 Å]"}, "lowest_mixture_of_other_formulas": [{"formula": "Th4Ru7Ge6", "space_group": "Im-3m", "share_of_atoms": 0.773, "formation_energy_eV_per_atom": -0.736, "structure_is_from": "Alexandria"}, {"formula": "Ru2Ge3", "space_group": "Pbcn", "share_of_atoms": 0.136, "formation_energy_eV_per_atom": -0.326, "structure_is_from": "the Materials Project"}, {"formula": "Th2Ru3Ge5", "space_group": "Ibam", "share_of_atoms": 0.091, "formation_energy_eV_per_atom": -0.684, "structure_is_from": "OQMD"}], "energy_above_that_mixture_meV_per_atom": -66}, "measured": ["Measured at an unlisted temperature: a = 4.264 Å and c = 9.942 Å (Shelton et al., Solid State Communications 52, 797, 1984; COD 1539361). The relaxed volume is 0.8% larger. Only the cell is compared, since that entry's coordinates are uncertain."], "notes_on_the_results": {"notes": ["The relaxed crystal is itself among the listed phases, one from the Materials Project, and the Materials Project or the COD lists a sample in its space group.", "No lower state came from starting with parallel or opposed spins."]}, "run_times": {"relaxation_and_ground_state": ["Our DFT code, r²SCAN single point, 11 runs: from 3 s (5 atoms, 400 k-points, light settings) to 45 s (10 atoms, 216 k-points, spin-polarised, light settings) on 4 vCPUs, summing to 2.7 min.", "Our DFT code, r²SCAN single point (10 atoms, 256 k-points, spin-polarised, light settings): 16 s on 16 vCPUs (AMD EPYC).", "Our DFT code, r²SCAN relaxation (5 atoms, 400 k-points, 5 steps): 15 s on 4 vCPUs (AMD EPYC).", "Our DFT code, r²SCAN single point with band energies (5 atoms, 512 k-points, bands at 210 k-points): 11 s on 4 vCPUs (AMD EPYC).", "Our DFT code, r²SCAN single point with density of states (5 atoms, 243 k-points, 1,944-point k-mesh for the density of states): 7 s on 4 vCPUs (AMD EPYC).", "Our DFT code, r²SCAN+SOC single point with density of states (5 atoms, 243 k-points, 1,944-point k-mesh for the density of states): 30 s on 16 vCPUs (Intel Xeon).", "Together these used 25 vCPU-minutes."]}}